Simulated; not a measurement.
{"formula": "V2Fe5", "space_group": "I4/mmm", "property": "altermagnetism and spin splitting", "method": {"name": "r²SCAN", "program": "dft", "known_error": "Its classing of a given order agreed with a second analysis for all 137 antiferromagnets in our tests, so it is as sure as the calculated order and structure."}, "notes": ["The remaining notes are on the crystal's structure and ground state.", "r²SCAN puts the magnetic metals Cr, Fe and Co too low in energy beside many of their compounds, so one that has been made can seem unstable, most of all where that element is among its competing phases.", "r²SCAN can give a metal moments that are too large, or that the real one lacks, and can choose the wrong order."], "values": {"is_altermagnet": false, "largest_spin_moment_within_a_sphere_μB": 2.83}, "structure": {"cell": {"a": 2.918, "c": 19.906}, "sites": [["V", "4e", 0, 0, 0.2892], ["Fe", "2a", 0, 0, 0], ["Fe", "4e", 0, 0, 0.1416], ["Fe", "4e", 0, 0, 0.4306]], "relaxed_in": "r²SCAN", "starting_structure": "a calculated one from the Alexandria database"}, "ground_state": {"method": "r²SCAN", "program": "dft", "energy_above_hull_meV_per_atom": 51, "magnetic_order": "antiferromagnetic"}, "notes_on_the_results": {"notes": ["In the calculated order, spins are opposed in all of the Fe2–V pairs at 2.48 Å and in none of the Fe1–Fe3 pairs at 2.48 Å. An element's sites are numbered as they come in the structure. The real crystal's pattern can be another.", "It isn't an altermagnet, since a translation takes one spin's atoms to the other's, which makes the two spins' bands the same at every k-point. None of the orders that were searched is one."]}}